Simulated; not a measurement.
{"formula": "NaCuThS3", "space_group": "Cmcm", "property": "effective masses", "method": {"name": "r²SCAN without spin–orbit coupling or phonons, as the bare bands' conductivity masses, averaged over each edge's carriers at 300 K", "program": "The DFT code and BoltzTraP2 26.3.1", "known_error": "We have no test on the bands of thorium, whose masses depend strongly on the functional."}, "notes": ["A carrier's mass is the harmonic mean over directions.", "The distance to the next band is the least at one k-point, among the states within 0.1 eV of the edge.", "In reality an actinide's 5f bands are much changed by spin–orbit coupling and by correlation, which are left out, so the figures for any edge that is made of them are only a rough guide.", "Coordinates of k are in the reciprocal axes of the conventional cell.", "The remaining notes are on the crystal's structure and ground state.", "r²SCAN puts Cu's and Ag's filled d levels too high, so such a compound's gap is typically 0.6 to 1.1 eV too narrow, and can close."], "structure": {"cell": {"a": 4.023, "b": 12.771, "c": 10.606}, "sites": [["Na", "4c", 0, 0.2502, 0.25], ["Cu", "4c", 0, 0.5267, 0.25], ["Th", "4a", 0, 0, 0], ["S", "4c", 0, 0.9227, 0.25], ["S", "8f", 0, 0.3646, 0.5771]], "relaxed_in": "r²SCAN", "starting_structure": "a calculated one from the Alexandria database"}, "values": {"electron_mass_mₑ": 1.2, "electron_masses_by_direction_mₑ": {"along a": 0.9, "along b": 1.1, "along c": 2.3}, "electron_density_of_states_mass_mₑ": 1.3, "effective_density_of_conduction_states_at_300_K_per_cm3": 3.6e+19, "conduction_bottom_at": "zone-boundary point k = (0, 1, 0)", "distance_to_the_next_conduction_band_eV": 0.08, "hole_mass_mₑ": 2.2, "hole_masses_by_direction_mₑ": {"along a": 1.4, "along b": 2.6, "along c": 3.9}, "hole_density_of_states_mass_mₑ": 5.2, "effective_density_of_valence_states_at_300_K_per_cm3": 3e+20, "valence_top_at": "Γ", "distance_to_the_next_valence_band_eV": 0.0}, "ground_state": {"method": "r²SCAN", "program": "dft", "energy_above_hull_meV_per_atom": 4, "magnetic_order": "none"}, "run_times": {"this_property": ["r²SCAN single point with band energies, 3 runs (12 atoms, 48 k-points): from 14 s (bands at 1 k-point) to 27 s (bands at 50 k-points) on 4 vCPUs (Intel Xeon), summing to 60 s.", "r²SCAN single point with band energies, 4 runs (12 atoms, 48 k-points): from 8 s (bands at 182 k-points) to 24 s (bands at 320 k-points) on 16 vCPUs, summing to 78 s.", "BoltzTraP2, band interpolation and Boltzmann transport (12 atoms, 9 bands, 464 irreducible k-points): 16 s on 4 vCPUs (Intel Xeon).", "Together these used 26 vCPU-minutes."]}}